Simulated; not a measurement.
{"property": "hyperfine couplings of a paramagnetic defect, as ESR and ENDOR would see them", "host": "Hf₀.₅Zr₀.₅O₂ in hafnia's polar orthorhombic form, with Hf and Zr in alternate (001) planes", "formula": "HfZrO4", "defect": "C on a site of O next to Mg on a site of Hf", "symbol": "C_O–Mg_Hf", "charge": 1, "spin_S": "1/2", "lies_on": "site 2 of O's 4 kinds (2 Hf and 1 Zr at a mean 2.11 Å in the crystal)", "method": "Every coupling is calculated by DFT, and not measured, in the plane-wave PAW program VASP 6.6.1 (a patched build), with the tensors as in Szász, Hornos, Marsman and Gali (Phys. Rev. B 88, 075202). Each is under its method's name: the screened hybrid HSE06; DD-PBE0, an unscreened hybrid with a share of 1/ε∞ = 0.205 of exact exchange (with ε∞ from r²SCAN in our DFT code); the meta-GGA r²SCAN; or the GGA PBEsol. With less exact exchange a trapped carrier tends to spread further. The cell has 144 sites, on r²SCAN's lattice from our DFT code, with the Γ point alone, a cutoff of 405 eV and the PAW files C, Hf_sv, Mg_pv, O and Zr_sv_GW. The starting structure and the spin came from an earlier search over sites, shapes and spins, in r²SCAN and HSE06 in our DFT code. HSE06 relaxed it at that spin, aiming at forces under 0.05 eV/Å. Each method was then made self-consistent at that one structure and spin, from HSE06's orbitals. The contact term includes VASP's perturbative term for the core's polarisation at C and O, which VASP finds with a GGA's potential in every method. It leaves out the frozen core's polarisation at Hf, Mg and Zr. No quadrupole coupling is given for Hf, as the field gradient there depends too much on the PAW file or on spin–orbit coupling. The calculation is scalar-relativistic, with no spin–orbit coupling, and so has no g shift and no orbital term. It has no vibrations either. Nuclear spins, moments and abundances are from EasySpin's table, after Stone (IAEA INDC(NDS)-0658 and 0650).", "lab_check": "For nuclei other than transition-metal guests' own, the method passed its check against 73 measured couplings of 45 centres: HSE06's median error in a coupling's size was 7%, with 65 within 30%. DD-PBE0's was 7%, r²SCAN's 10% and PBEsol's 19%. HSE06's median error in 16 measured quadrupole couplings' sizes was 8%, and 58 of 71 centres had the point group of their source's model. Signs weren't checked, and many of the measured values were read from abstracts or from others' tables. Another 8 measured centres have no finished calculation.", "known_error": "In tests in HSE06 on a few centres, the largest coupling of the atom with the most spin changed by up to 7% in a cell twice as large (5 centres, in SiC, AlN, Si₃N₄ and HfO₂), by up to 3% with a higher cutoff and finer grids (9 centres), and by under 1% when relaxed further (10). In the first two of those tests, weaker couplings changed by up to 11% and 6%. All of those were at the Γ point. For five more centres in smaller cells of InGaZnO₄, In₂O₃ and ZnO, three of them at a mean-value point, the higher cutoff and finer grids changed none by over 4%. In narrower gaps the spin reaches further, and the errors are larger: for Se⁺ in Si, in PBEsol, 512 sites on a mesh changed the nearest Si's coupling by about 20%, and a weaker one by over a factor of two. Each PAW file was tested on a few small radicals or free ions, against all-electron X2C in PySCF in the same functional, with the coupling's operator by our own code. Each isotope below has VASP's error in a for the worst test with s-like spin, and for the worst with pure p or d spin, whose a comes from polarisation alone, where there was such a test. Those errors are percentages of the all-electron HSE06 value, and a positive one lies on the side away from zero. With p or d spin, much of r²SCAN's and PBEsol's difference from HSE06 in a is this error in the core's treatment, so b and the atoms' spins compare the functionals more fairly. The field gradients weren't tested in that way. Quadrupole couplings of B, Zn, Ga, Ge and In may be somewhat off. Searching 61 defects again, with three times the random moves, found a lower state at 7 of their 183 stable charges (4%).", "definitions": "Couplings are for H = S·A·I, with the state's whole spin S, and include the sign of the isotope's magnetic moment. The isotropic part a is the contact term. The axial part b is half of the dipolar principal value of largest size, so an axial tensor has a + 2b along its axis and a − b across it. At g = 2, 28.0 MHz splits a line by 1 mT. Vzz is the electric field gradient's principal value of largest size, and η is |Vxx − Vyy|/|Vzz|. In the methods other than HSE06, b and Vzz are from the principal values whose axes lie nearest to HSE06's. An atom's spin is the net spin, in electrons, of all the space that is nearer to it than to any other atom, so a vacancy's is shared among its neighbours. The parts by angular momentum are those within its PAW sphere, which misses much of a diffuse orbital and can take in some of a neighbour's. Places are in Å from the defect's middle. They and the axes are in the Cartesian frame of the primitive cell below. A small v is a vacancy.", "notes": ["In the search this charge was never the lowest, at any Fermi level in the gap, so it would be seen only out of equilibrium, as after light or irradiation.", "A small a of Zr is rough, and wasn't used in finding the point group. The couplings were calculated with VASP's fine grid doubled. "], "structure_in_HSE06": {"in_words": "One Mg lies 0.49 Å from a 7-fold site of Hf, with 6 O at 1.95 to 2.31 Å and 1 C at 2.23 Å. One C lies between the sites, with 2 O at 1.38 to 1.41 Å, 1 Mg at 2.23 Å and 1 Hf at 2.26 Å. A 3-fold site of O is empty, 2.51 Å from the Mg and 1.34 Å from the C. Those two atoms are 2.23 Å apart.", "atoms_as_element_x_y_z_spin": ["Mg -0.97 -1.16 0.18 0.02", "C 0.03 0.83 0.34 0.57", "O -1.16 0.89 -0.37 0.11", "O -0.24 0.45 1.67 0.08", "O -2.27 -1.74 1.51 0.00", "O 0.32 -2.02 -1.13 0.02", "O -2.46 -1.78 -1.10 0.00", "O 0.43 -2.09 1.48 0.01", "Hf 1.88 2.13 0.27 0.05", "Zr 1.53 -0.81 -2.46 0.02", "O 3.41 0.95 -0.55 0.01", "O 0.47 3.11 1.52 0.03", "O 0.28 3.02 -1.07 0.01", "O -0.22 0.28 -3.04 0.00", "O 2.87 -1.66 -1.08 0.00", "O 2.35 1.00 1.99 0.00"]}, "spin_on_all_atoms_by_element": {"HSE06": {"C": 0.57, "Hf": 0.06, "Mg": 0.02, "O": 0.29, "Zr": 0.06}, "DD-PBE0": {"C": 0.56, "Hf": 0.06, "Mg": 0.02, "O": 0.3, "Zr": 0.06}, "r²SCAN": {"C": 0.56, "Hf": 0.06, "Mg": 0.02, "O": 0.29, "Zr": 0.07}, "PBEsol": {"C": 0.49, "Hf": 0.08, "Mg": 0.02, "O": 0.33, "Zr": 0.09}}, "isotopes": {"¹³C": {"I": "1/2", "γ/2π_MHz/T": 10.708, "natural_abundance_percent": 1.07, "tests_on_radicals": {"with s-like spin": {"all_electron_a_in_HSE06_MHz": 288, "VASP's_error_percent": {"HSE06": 1, "r²SCAN": 9, "PBEsol": 5}}, "with pure p spin": {"all_electron_a_in_HSE06_MHz": 83.2, "VASP's_error_percent": {"HSE06": 5, "r²SCAN": 40, "PBEsol": 19}}, "VASP's_error_in_b_in_HSE06_percent": 3}}, "²⁵Mg": {"I": "5/2", "γ/2π_MHz/T": -2.608, "Q_barn": 0.199, "natural_abundance_percent": 10.0, "tests_on_radicals": {"with s-like spin": {"all_electron_a_in_HSE06_MHz": -177, "VASP's_error_percent": {"HSE06": 0, "r²SCAN": -6, "PBEsol": 0}}, "VASP's_error_in_b_in_HSE06_percent": 1}}, "¹⁷O": {"I": "5/2", "γ/2π_MHz/T": -5.774, "Q_barn": -0.0256, "natural_abundance_percent": 0.038, "tests_on_radicals": {"with s-like spin": {"all_electron_a_in_HSE06_MHz": -275, "VASP's_error_percent": {"HSE06": 3, "r²SCAN": 15, "PBEsol": 6}}, "with pure p spin": {"all_electron_a_in_HSE06_MHz": -58.8, "VASP's_error_percent": {"HSE06": 5, "r²SCAN": 69, "PBEsol": 19}}, "VASP's_error_in_b_in_HSE06_percent": 2}}, "⁹¹Zr": {"I": "5/2", "γ/2π_MHz/T": -3.975, "Q_barn": -0.176, "natural_abundance_percent": 11.22, "tests_on_radicals": {"with pure d spin": {"all_electron_a_in_HSE06_MHz": 241, "VASP's_error_percent": {"HSE06": 16, "r²SCAN": 58}}, "with s-like spin": {"all_electron_a_in_HSE06_MHz": -255, "VASP's_error_percent": {"HSE06": -12, "r²SCAN": -9, "PBEsol": -10}}, "VASP's_error_in_b_in_HSE06_percent": 0}}, "¹⁷⁷Hf": {"I": "7/2", "γ/2π_MHz/T": 1.728, "Q_barn": 3.37, "natural_abundance_percent": 18.6, "tests_on_radicals": {"with pure d spin": "none", "with s-like spin": {"all_electron_a_in_HSE06_MHz": 511, "VASP's_error_percent": {"HSE06": 10, "r²SCAN": 10, "PBEsol": 12}}, "VASP's_error_in_b_in_HSE06_percent": -7}}}, "about_the_shells": "No symmetry was imposed on the runs. The approximate point group has those of the crystal's operations that keep the nearby atoms within 0.07 Å (0.2 Å in a flexible network, if its bonds match), and the main spins and their couplings within 15%, in HSE06 or on a mesh if one was run. Spins and tensors are averaged over it, since the supercell and its k-point often have less symmetry than the defect. Where they split like nuclei by more than that, the group found is too low. A shell is the nuclei of one element that lie about as far from the defect's middle and whose principal values match within about 5% of the largest, by symmetry or by chance. Its values are their mean, and its place, neighbours and axis are those of one of them. Only the defect's own atoms, those with the most spin and the most strongly coupled are given, and none that lies nearly as close to the defect's image in the next cell. The values are for one frozen structure, whose spin can be gathered on fewer atoms than ESR finds. A real centre that hops or tunnels between like distortions shows their average, and one on another of the host's sites may differ.", "approximate_point_group": "C1", "shells": [{"nucleus": "¹³C", "count": 1, "role": "the defect's own and the one with the most spin in HSE06", "place_Å": "0.03 0.83 0.34", "neighbours": "2 O at 1.38 to 1.41 Å, 1 Mg at 2.23 Å and 1 Hf at 2.26 Å", "spin_on_each_atom": {"HSE06": 0.569, "DD-PBE0": 0.56, "r²SCAN": 0.561, "PBEsol": 0.489}, "spin_in_its_sphere_in_HSE06": {"s": 0.02, "p": 0.303}, "isotropic_a_MHz": {"HSE06": 71.8, "DD-PBE0": 66.9, "r²SCAN": 124, "PBEsol": 43.9}, "core's_part_of_a_in_HSE06_MHz": -68.8, "axial_b_MHz": {"HSE06": 61.1, "DD-PBE0": 60.2, "r²SCAN": 63.3, "PBEsol": 51.3}, "principal_values_in_HSE06_MHz": [194, 12.0, 9.21], "axis_of_b_in_HSE06": "-0.05 0.97 0.25"}, {"nucleus": "²⁵Mg", "count": 1, "role": "the defect's own", "place_Å": "-0.97 -1.16 0.18", "from_the_nearest_atom_with_the_most_spin_Å": 2.23, "neighbours": "6 O at 1.95 to 2.31 Å and 1 C at 2.23 Å", "spin_on_each_atom": {"HSE06": 0.02, "DD-PBE0": 0.019, "r²SCAN": 0.018, "PBEsol": 0.019}, "spin_in_its_sphere_in_HSE06": {"p": 0.002, "d": 0.003}, "isotropic_a_MHz": {"HSE06": 1.12, "DD-PBE0": 1.06, "r²SCAN": 1.21, "PBEsol": 0.32}, "axial_b_MHz": {"HSE06": -0.63, "DD-PBE0": -0.61, "r²SCAN": -0.63, "PBEsol": -0.51}, "principal_values_in_HSE06_MHz": [1.82, 1.68, -0.14], "axis_of_b_in_HSE06": "0.84 0.53 0.05", "quadrupole_coupling_eQVzz/h_MHz": {"HSE06": -8.65, "DD-PBE0": -8.57, "r²SCAN": -8.87, "PBEsol": -8.26}, "η_in_HSE06": 0.84}, {"nucleus": "¹⁷O", "count": 1, "place_Å": "-1.16 0.89 -0.37", "from_the_nearest_atom_with_the_most_spin_Å": 1.38, "neighbours": "1 C at 1.38 Å, 1 Mg at 2.12 Å, 1 Zr at 2.31 Å and 1 Hf at 2.67 Å", "spin_on_each_atom": {"HSE06": 0.111, "DD-PBE0": 0.111, "r²SCAN": 0.106, "PBEsol": 0.11}, "spin_in_its_sphere_in_HSE06": {"s": 0.002, "p": 0.081}, "isotropic_a_MHz": {"HSE06": -17.6, "DD-PBE0": -16.1, "r²SCAN": -26.4, "PBEsol": -8.35}, "core's_part_of_a_in_HSE06_MHz": 15.0, "axial_b_MHz": {"HSE06": -19.9, "DD-PBE0": -19.7, "r²SCAN": -18.5, "PBEsol": -18.3}, "principal_values_in_HSE06_MHz": [-57.4, 2.93, 1.51], "axis_of_b_in_HSE06": "-0.16 0.94 0.31", "quadrupole_coupling_eQVzz/h_MHz": {"HSE06": -7.44, "DD-PBE0": -7.38, "r²SCAN": -7.4, "PBEsol": -6.83}, "η_in_HSE06": 0.29}, {"nucleus": "¹⁷O", "count": 1, "place_Å": "-0.24 0.45 1.67", "from_the_nearest_atom_with_the_most_spin_Å": 1.41, "neighbours": "1 C at 1.41 Å, 2 Zr at 2.17 to 2.34 Å and 1 Mg at 2.31 Å", "spin_on_each_atom": {"HSE06": 0.08, "DD-PBE0": 0.08, "r²SCAN": 0.079, "PBEsol": 0.082}, "spin_in_its_sphere_in_HSE06": {"s": 0.002, "p": 0.052}, "isotropic_a_MHz": {"HSE06": -11.7, "DD-PBE0": -10.6, "r²SCAN": -19.9, "PBEsol": -4.22}, "core's_part_of_a_in_HSE06_MHz": 9.9, "axial_b_MHz": {"HSE06": -13.9, "DD-PBE0": -13.8, "r²SCAN": -13.1, "PBEsol": -13.3}, "principal_values_in_HSE06_MHz": [-39.4, 2.86, 1.47], "axis_of_b_in_HSE06": "0.02 0.97 0.26", "quadrupole_coupling_eQVzz/h_MHz": {"HSE06": -7.64, "DD-PBE0": -7.59, "r²SCAN": -7.61, "PBEsol": -7.07}, "η_in_HSE06": 0.54}, {"nucleus": "⁹¹Zr", "count": 1, "place_Å": "-1.15 2.07 2.77", "from_the_nearest_atom_with_the_most_spin_Å": 2.98, "neighbours": "7 O at 2.10 to 2.30 Å", "spin_on_each_atom": {"HSE06": 0.013, "DD-PBE0": 0.013, "r²SCAN": 0.014, "PBEsol": 0.015}, "spin_in_its_sphere_in_HSE06": {"s": 0.004, "p": 0.001, "d": 0.009}, "isotropic_a_MHz": {"HSE06": -21.3, "DD-PBE0": -20.6, "r²SCAN": -18.8, "PBEsol": -23.1}, "axial_b_MHz": {"HSE06": -2.01, "DD-PBE0": -2.04, "r²SCAN": -1.88, "PBEsol": -2.26}, "principal_values_in_HSE06_MHz": [-25.3, -19.6, -18.9], "axis_of_b_in_HSE06": "0.69 -0.66 -0.31", "quadrupole_coupling_eQVzz/h_MHz": {"HSE06": 24.9, "DD-PBE0": 24.9, "r²SCAN": 24.8, "PBEsol": 25.0}, "η_in_HSE06": 0.78}, {"nucleus": "¹⁷O", "count": 1, "place_Å": "0.47 3.11 1.52", "from_the_nearest_atom_with_the_most_spin_Å": 2.61, "neighbours": "2 Zr at 2.10 to 2.30 Å and 2 Hf at 2.13 to 2.20 Å", "spin_on_each_atom": {"HSE06": 0.026, "DD-PBE0": 0.026, "r²SCAN": 0.026, "PBEsol": 0.028}, "spin_in_its_sphere_in_HSE06": {"s": 0.001, "p": 0.014}, "isotropic_a_MHz": {"HSE06": -12.1, "DD-PBE0": -11.8, "r²SCAN": -14.1, "PBEsol": -9.87}, "core's_part_of_a_in_HSE06_MHz": 2.35, "axial_b_MHz": {"HSE06": -3.49, "DD-PBE0": -3.5, "r²SCAN": -3.65, "PBEsol": -3.52}, "principal_values_in_HSE06_MHz": [-19.1, -8.69, -8.59], "axis_of_b_in_HSE06": "0.47 0.79 0.39", "quadrupole_coupling_eQVzz/h_MHz": {"HSE06": -1.19, "DD-PBE0": -1.19, "r²SCAN": -1.19, "PBEsol": -1.16}, "η_in_HSE06": 0.39}, {"nucleus": "¹⁷⁷Hf", "count": 1, "place_Å": "1.88 2.13 0.27", "from_the_nearest_atom_with_the_most_spin_Å": 2.26, "neighbours": "6 O at 2.10 to 2.27 Å and 1 C at 2.26 Å", "spin_on_each_atom": {"HSE06": 0.054, "DD-PBE0": 0.056, "r²SCAN": 0.054, "PBEsol": 0.067}, "spin_in_its_sphere_in_HSE06": {"p": 0.001, "d": 0.051}, "isotropic_a_MHz": {"HSE06": -11.5, "DD-PBE0": -10.3, "r²SCAN": -18.8, "PBEsol": -5.26}, "axial_b_MHz": {"HSE06": 4.14, "DD-PBE0": 4.2, "r²SCAN": 3.9, "PBEsol": 4.23}, "principal_values_in_HSE06_MHz": [-16.0, -15.3, -3.22], "axis_of_b_in_HSE06": "0.89 0.15 -0.42"}, {"nucleus": "¹⁷O", "count": 1, "place_Å": "0.32 -2.02 -1.13", "from_the_nearest_atom_with_the_most_spin_Å": 3.22, "neighbours": "1 Mg at 2.03 Å, 2 Zr at 2.15 to 2.17 Å and 1 Hf at 2.22 Å", "spin_on_each_atom": {"HSE06": 0.019, "DD-PBE0": 0.019, "r²SCAN": 0.019, "PBEsol": 0.021}, "spin_in_its_sphere_in_HSE06": {"s": 0.001, "p": 0.009}, "isotropic_a_MHz": {"HSE06": -8.32, "DD-PBE0": -8.22, "r²SCAN": -9.14, "PBEsol": -7.79}, "core's_part_of_a_in_HSE06_MHz": 1.44, "axial_b_MHz": {"HSE06": -2.08, "DD-PBE0": -2.1, "r²SCAN": -2.33, "PBEsol": -2.14}, "principal_values_in_HSE06_MHz": [-12.5, -6.25, -6.23], "axis_of_b_in_HSE06": "0.06 0.84 0.54", "quadrupole_coupling_eQVzz/h_MHz": {"HSE06": 1.36, "DD-PBE0": 1.36, "r²SCAN": 1.37, "PBEsol": 1.3}, "η_in_HSE06": 0.32}], "agreement_between_methods": {"about": "Each is against HSE06. The overlap is 1 − Σ|s − s′|/Σ(|s| + |s′|) over all atoms, and is 1 where their spins are the same. The counts and the mean are over the shells above that have a principal value of 5 MHz or more in HSE06, and the mean is of the changes' sizes, in the principal value whose axis lies nearest to that of HSE06's largest. DD-PBE0 has nearly HSE06's share of exact exchange in this host, so their agreement is little test.", "DD-PBE0": {"overlap_of_the_atoms'_spins": 0.99, "shells_with_the_same_sign_of_a": "7 of 7", "same_strongest_shell": true, "mean_change_in_the_largest_principal_value_percent": 3}, "r²SCAN": {"overlap_of_the_atoms'_spins": 0.98, "shells_with_the_same_sign_of_a": "7 of 7", "same_strongest_shell": true, "mean_change_in_the_largest_principal_value_percent": 19}, "PBEsol": {"overlap_of_the_atoms'_spins": 0.92, "shells_with_the_same_sign_of_a": "7 of 7", "same_strongest_shell": true, "mean_change_in_the_largest_principal_value_percent": 20}}, "host_crystal": {"space_group": "Pc", "primitive_cell_Å": ["0.0000 5.0511 0.0000", "-0.0077 0.0000 5.0781", "5.2654 0.0000 -0.0080"], "supercell_matrix": [[-2, 1, -1], [1, -2, -1], [-1, -2, 1]], "nearest_image_Å": 12.5}, "run_times": ["a rough start in PBEsol or PBEsol+U, an HSE06 relaxation, and the couplings in HSE06 and then in the three other methods, in VASP (144 atoms): 16,622 s on 16 vCPUs (AMD EPYC)."]}